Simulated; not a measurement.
{"formula": "LiMn2O2(SO4)2", "space_group": "P1", "property": "refractive index and optical absorption", "method": {"name": "r²SCAN+U by independent particles, moved to HSE06's gap, without excitons, local fields, phonons or spin–orbit coupling", "program": "dft", "known_error": "We have no test on magnets, and in our tests on 54 other crystals with direct gaps over 1.2 eV, it missed the refractive index measured below the gap by 3% on average."}, "notes": ["HSE06 can hold up moments and open a false gap in a compound that is really a metal, as many with one d electron or a mixed valence are.", "The onsets share the error of HSE06's gap. In our tests on 44 magnetic insulators of 3d metals, HSE06 missed the measured gap, mostly an edge of absorption, by 0.7 eV on average, and was usually too wide.", "The remaining notes are on the crystal's structure and ground state.", "In our tests on oxides, the gap in r²SCAN with a U missed measured ones by 0.5 eV on average, and was about as often too wide as too narrow.", "r²SCAN+U can choose the wrong magnetic order, or give one to a crystal that really has none."], "caution": "Some of these results are doubtful; see the notes after them.", "values": {"refractive_index_at_long_wavelengths": 2.31, "electronic_permittivity": 5.93, "refractive_index_at_589_nm": 1.53, "refractive_index_at_589_nm_by_polarisation": {"along c": 0.92, "at 47° from a": 1.76, "at 35° from b": 1.91}, "birefringence_at_long_wavelengths": 1.666, "birefringence_at_589_nm": 0.987, "abbe_number": null, "onset_of_direct_absorption_at_1_per_μm_eV": 1.65, "onset_above_band_gap_eV": 0.0, "onset_of_direct_absorption_at_10_per_μm_eV": 1.65, "direct_absorption_at_589_nm_per_μm": 31, "efficiency_of_an_ideal_solar_cell_0.5_μm_thick_by_direct_absorption_percent": 30.0}, "structure": {"cell": {"a": 5.265, "b": 5.36, "c": 6.738, "alpha": 105.32, "beta": 105.32, "gamma": 98.6}, "sites": [["Li", "1a", 0, 0, 0], ["Mn", "1a", 0.7784, 0.3959, 0.8285], ["Mn", "1a", 0.79, 0.4078, 0.3336], ["S", "1a", 0.1271, 0.0676, 0.5785], ["S", "1a", 0.4573, 0.7431, 0.0898], ["O", "1a", 0.1047, 0.2654, 0.4603], ["O", "1a", 0.046, 0.7988, 0.4241], ["O", "1a", 0.1799, 0.6941, 0.9392], ["O", "1a", 0.4055, 0.1237, 0.7223], ["O", "1a", 0.5255, 0.0106, 0.2459], ["O", "1a", 0.4642, 0.5341, 0.196], ["O", "1a", 0.657, 0.727, 0.9664], ["O", "1a", 0.713, 0.4915, 0.586], ["O", "1a", 0.8629, 0.3149, 0.0788], ["O", "1a", 0.9452, 0.0934, 0.718]], "relaxed_in": "r²SCAN+U (U = 1.7 eV on Mn)", "starting_structure": "a calculated one from the Alexandria database"}, "ground_state": {"method": "r²SCAN+U", "program": "dft", "energy_above_hull_meV_per_atom": 76, "magnetic_order": "antiferromagnetic"}, "notes_on_the_results": {"notes": ["Every transition is moved up by 1.39 eV, which makes the least direct gap 1.65 eV, as in HSE06. That is also its band gap.", "The transition across r²SCAN+U's least direct gap is weak: its Kane energy 2|p|²/m is 0.22 eV, as a mean over polarisations. No transition at that point up to 3.0 eV higher has a mean Kane energy of 1 eV. But absorption is strong just above that gap, so the transition across the least direct gap doesn't describe the edge.", "Some polarisation reaches 1 per μm at 1.65 eV, and at 2.02 eV all of them do, a spread of 0.37 eV. The first polarisation lies along c and the last at 30° from b, 88° apart.", "Up to 9 eV, the mean ε₂, smoothed by 0.1 eV, has peaks of 18 at 1.8 eV, 3.6 at 4.0 eV and 2.1 at 6.8 eV.", "Light of 589 nm lies above the direct gap, so the index there is the real part of a complex one, which we haven't tested and which can change fast with the wavelength. The mean index doesn't rise from 656 nm to 486, where it is 2.25 and 1.30, so it has no Abbe number.", "The mean indices, the absorption, its onsets and the efficiency are from n and k averaged over the three principal polarisations, whose permittivities are the eigenvalues of the complex tensor. The electronic permittivity is the mean of those eigenvalues in the static limit, and so needn't be the mean index squared. At 589 nm the three polarisations have indices of 0.92, 1.77 and 1.90, and coefficients 4πk/λ of 87, 1.7 and 2.8 per μm. The onsets that are given for single polarisations are for linear ones, which needn't be these. Where the polarisations differ much, a real film or powder can be far from their mean, depending on its grains' size and orientation. For the first polarisation, ε₁ is negative, and a flat face would reflect 82% of the light, so the coefficient says how fast light dies away inside the crystal, and not how much of a beam is absorbed. Strong transitions at lower photon energies push at least one polarisation's ε₁ near or below zero there. Local fields and those transitions' lifetimes would move and weaken that resonance, so the values at this wavelength are only rough.", "Sunlight (AM1.5G) offers 24.2 mA/cm² above the band gap of 1.65 eV, of which a film 500 nm thick on a mirror, with no reflection at its front, absorbs 24.1. With only the radiative loss of a perfect absorber with that gap, a film's efficiency would be 30.0%. That is as uncertain as the absorption near the edge.", "The shift exceeds the gap that it corrects, so the strength of the absorption near the edge is uncertain. Where that absorption is strong, the index is uncertain too, even at long wavelengths. In a magnet one shift for all transitions is crude, and those within an ion's own shell, which colour many such crystals, are missing.", "The remaining notes are on the crystal's structure and ground state.", "The crystal's relaxation moved far from the starting structure."]}, "run_times": {"this_property": ["HSE06 single point with band energies (30 atoms, 24 k-points, bands at 5 k-points, spin-polarised): 58 s on 16 vCPUs (AMD EPYC).", "r²SCAN+U single point with independent-particle optics (30 atoms, 140 k-points, 205 bands, k·p interpolation between the k-points, spin-polarised): 6.3 min on 16 vCPUs (Intel Xeon).", "r²SCAN+U single point with independent-particle optics (30 atoms, 140 k-points, 1 k-point for the optics, 54 empty bands, spin-polarised): 3.7 min on 16 vCPUs (Intel Xeon).", "Together these used 2.9 vCPU-hours."]}}